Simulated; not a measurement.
{"material": "amorphous C₅₁H₂₉Si₁₅O₅ at 2.197 g/cm³", "nominal_atomic_percent": {"C": 51.0, "H": 29.0, "O": 5.0, "Si": 15.0}, "how_its_cells_were_made": "Learned potentials (NEPs) cooled 6 melts of about 124 atoms (starting temperature 3800 to 4000 K) at 8.3 to 35 K/ps, at the stated density. Of several coolings of each, the amorphous one of lowest energy was annealed by the learned potential PET-MAD. The amorphous ones were 6 from NEP89. VASP, in r²SCAN+rVV10 without spin, then relaxed each glass's atoms at 0 K. Springs hindered gas molecules from forming while it was hot, and O from bonding to C or H. The density is an input. So fast a quench leaves far more dangling bonds than a real film has, and the composition may really crystallise or unmix.", "cell": "Number 5 of 6. One cell's values scatter about the glass's.", "atoms_in_the_cell": {"C": 63, "H": 36, "O": 6, "Si": 18}, "structure": {"method": "A learned potential's quench, last relaxed in r²SCAN+rVV10 by our DFT code.", "cubic_cell_side_angstrom": 10.177, "positions_angstrom": {"C": [[7.88, 1.83, 6.09], [7.02, 5.82, 5.27], [0.4, 7.02, 7.26], [2.31, 8.17, 5.73], [5.12, 7.4, 0.0], [1.61, 2.9, 7.0], [7.74, 4.7, 9.31], [7.43, 4.97, 7.98], [5.22, 1.52, 3.68], [0.53, 2.0, 4.68], [9.64, 6.23, 7.91], [3.95, 8.32, 7.76], [5.16, 3.45, 7.74], [9.86, 6.0, 9.3], [1.22, 0.8, 4.88], [0.97, 3.18, 5.57], [3.25, 8.73, 4.73], [5.54, 0.13, 0.79], [8.86, 1.27, 8.28], [10.14, 7.74, 6.12], [7.49, 4.49, 1.53], [3.78, 7.77, 3.84], [8.66, 5.32, 1.17], [8.44, 0.28, 9.4], [6.16, 4.89, 5.94], [8.56, 0.96, 6.85], [9.58, 6.03, 2.07], [7.16, 9.47, 8.92], [4.03, 0.56, 3.39], [5.65, 2.56, 8.97], [10.13, 9.66, 2.47], [0.91, 8.63, 5.58], [5.89, 10.1, 8.16], [8.8, 5.37, 9.99], [7.63, 8.37, 1.73], [0.52, 9.72, 4.81], [5.97, 3.04, 0.2], [8.07, 6.49, 6.04], [6.83, 4.24, 0.2], [6.96, 5.98, 3.89], [4.18, 7.96, 2.55], [2.61, 8.08, 7.19], [1.28, 5.65, 3.77], [1.95, 6.99, 9.32], [8.73, 8.29, 4.24], [3.03, 0.87, 9.74], [9.73, 9.28, 3.87], [6.67, 1.19, 3.16], [8.42, 1.26, 0.57], [6.24, 4.49, 7.27], [2.58, 0.83, 5.28], [0.7, 6.62, 10.03], [0.2, 5.02, 2.91], [0.31, 6.99, 1.24], [4.83, 7.08, 7.38], [8.38, 5.89, 7.29], [1.67, 7.36, 7.89], [9.6, 2.04, 3.68], [4.82, 9.47, 7.23], [2.9, 9.73, 0.42], [3.38, 10.08, 4.57], [8.87, 7.57, 5.53], [9.56, 9.44, 9.63]], "H": [[0.35, 9.96, 9.63], [9.95, 1.38, 8.36], [5.04, 3.36, 0.65], [2.43, 0.81, 8.83], [7.51, 2.73, 6.58], [5.26, 9.15, 6.28], [4.44, 6.57, 6.51], [9.67, 4.46, 3.53], [7.66, 8.77, 8.25], [7.84, 3.55, 2.01], [0.87, 3.16, 7.76], [8.46, 2.26, 8.47], [6.61, 2.22, 8.59], [5.16, 2.71, 6.92], [0.64, 4.29, 2.22], [9.62, 8.71, 8.82], [5.35, 4.49, 5.34], [0.82, 6.39, 4.42], [5.84, 7.42, 7.12], [2.01, 6.16, 3.14], [1.04, 9.61, 2.47], [2.24, 7.12, 5.45], [3.81, 6.75, 4.25], [8.61, 2.27, 0.17], [4.17, 0.15, 6.98], [1.18, 7.28, 1.84], [3.01, 1.82, 5.31], [6.31, 0.68, 7.49], [1.84, 1.84, 7.12], [6.06, 8.86, 4.1], [3.21, 1.21, 3.09], [6.03, 5.04, 0.05], [8.96, 0.04, 6.44], [5.27, 1.66, 4.77], [1.87, 9.53, 0.7], [0.07, 3.79, 5.72]], "O": [[3.31, 5.55, 1.06], [3.39, 3.68, 4.04], [1.04, 1.83, 1.29], [2.97, 5.05, 6.11], [3.57, 2.68, 1.72], [2.12, 3.71, 10.01]], "Si": [[4.15, 9.68, 1.85], [6.02, 5.03, 2.66], [2.43, 2.33, 0.61], [4.59, 6.51, 1.54], [6.41, 8.72, 0.31], [5.03, 6.07, 8.89], [4.5, 3.16, 2.99], [2.88, 5.17, 9.63], [9.83, 1.27, 1.96], [6.7, 1.46, 1.26], [2.17, 4.41, 4.82], [3.46, 8.19, 9.62], [4.89, 0.9, 9.38], [8.16, 7.01, 2.97], [7.99, 1.83, 4.27], [9.42, 8.61, 1.12], [3.11, 4.1, 7.48], [7.17, 9.39, 3.29]]}}, "density": {"method": "It's an input.", "g_per_cm3": 2.2}, "pressure": {"method": "The static pressure at that density, in r²SCAN+rVV10 by our DFT code.", "known_error": "It was within 1.5 GPa of VASP's in 19 films. It depends on the quench, and isn't a prediction of a deposited film's stress.", "gpa": 1.6}, "thermal_conductivity": {"method": "Calculated by the harmonic theory of Allen and Feldman, in r²SCAN+rVV10 without spin, by our plane-wave PAW DFT code. That relaxed the cell's atoms again at its volume, to 0.003 eV/Å, and found its force constants by perturbation theory, at 500 eV and the k-point (¼, ¼, ¼). They were interpolated to 4×4×4 wavevectors. The long-ranged forces of the Born charges are left out in this cell, where the filled and empty levels at that k-point, which may be a defect's, lie within 0.5 eV, and the levels there are smeared by 0.05 eV. A mode's diffusivity sums its couplings to the others by the heat flux, and we gave that sum's delta function a Gaussian's standard deviation of 2.2 meV, which is four spacings of the lower half of the modes. The modes have Bose–Einstein statistics, and the structure is frozen at every temperature. Anharmonicity, the long free paths of sound waves, any electrons' heat and a film's interfaces are left out.", "known_error": "It failed its check, and can read far too low. For 17 films of silicon nitride, silicon and carbon at room temperature, it gave a median 0.7 of the measured value, and 0.4 to 1.0 for eight in ten. It told them apart no better than one constant does. Hydrogenated silicon came out at a third of the measured value, and a bulk diamond-like carbon at under a tenth. Three carbon films read 0.8 to 1.5 at room temperature, and 0.4 to 0.9 at 100 K.", "cautions": ["Some of these results are doubtful; see the notes after them."], "at_300_k_w_per_m_k": 0.981, "along_x_y_and_z_at_300_k_w_per_m_k": [0.941, 0.843, 1.16], "by_temperature_w_per_m_k": {"100 K": 0.393, "150 K": 0.606, "200 K": 0.769, "250 K": 0.89, "300 K": 0.981, "400 K": 1.11, "500 K": 1.18, "600 K": 1.23}, "notes_on_the_results": {"cautions": ["In this cell, halving or doubling the Gaussian changes the value at 100 K by 10%."]}}, "run_times": ["r²SCAN+rVV10 relaxation, perturbation theory and Allen–Feldman sums in our DFT code (123 atoms): 563 s on 16 vCPUs (AMD EPYC)."]}